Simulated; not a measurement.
{"formula": "BaZrSi3O9", "space_group": "P-6c2", "property": "Seebeck coefficient against doping and temperature", "of": {"carriers": "electrons"}, "method": {"name": "Boltzmann equation at a constant relaxation time, on r²SCAN's bands with spin–orbit coupling", "program": "The DFT code and BoltzTraP2 26.3.1", "known_error": "In our only tests with gaps over 1 eV in r²SCAN, on three oxides and TiCoSb, whose gaps reach 2.2 eV, it fell short of all 14 measured coefficients, typically by a third. Our checks add no k-points between the lines that a note describes, so a value can occasionally be off by several times what they show, above all where many bands cross near an edge, as in a supercell."}, "notes": ["Each mass is that of one parabolic band with as many electrons and the same conductivity or Seebeck coefficient.", "While one sign of carrier conducts, the coefficient depends on how the relaxation time changes with energy, and not on its length. The second set of values has scattering in proportion to the density of states, which in doped crystals missed measurements by more, nearly always falling short, and sometimes had the wrong sign.", "The highest power factor is sought among the dopings of 10¹⁷ to 10²¹ per cm³ that give the coefficient the carriers' own sign, and leave the Fermi level within 0.5 eV of the gap.", "Doping only moves the Fermi level in the static crystal's bands, which is crude at 10²¹ per cm³. Phonon drag and polarons are left out, and whether the crystal can be so doped or so heated isn't calculated.", "The remaining notes are on the crystal's structure and ground state.", "The gap in r²SCAN is typically 20 to 30% too narrow, by our tests."], "caution": "Some of these results are doubtful; see the notes after them.", "structure": {"cell": {"a": 6.785, "c": 10.059}, "sites": [["Ba", "2a", 0, 0, 0], ["Zr", "2c", "1/3", "2/3", 0], ["Si", "6k", 0.4436, 0.054, 0.25], ["O", "6k", 0.4213, 0.2842, 0.25], ["O", "12l", 0.0857, 0.4061, 0.117]], "relaxed_in": "r²SCAN", "starting_structure": "a calculated one from the Materials Project"}, "values": {"net_doping_per_cm3": [1e+18, 1e+19, 1e+20, 1e+21], "seebeck_coefficient_microvolt_per_K": {"300 K": [-688, -490, -293, -100], "600 K": [-740, -542, -343, -143], "900 K": [-769, -571, -372, -173]}, "seebeck_coefficient_with_scattering_by_density_of_states_microvolt_per_K": {"300 K": [-640, -443, -260, -116], "600 K": [-734, -536, -338, -142], "900 K": [-757, -559, -360, -157]}, "seebeck_coefficient_by_axis_microvolt_per_K": {"a": {"300 K": [-643, -445, -248, -43], "600 K": [-692, -494, -295, -95], "900 K": [-734, -536, -338, -146]}, "c": {"300 K": [-698, -500, -303, -107], "600 K": [-747, -549, -350, -148], "900 K": [-773, -575, -376, -175]}}, "conductivity_over_relaxation_time_1e18_per_ohm_m_s": {"300 K": [0.014, 0.14, 1.3, 12], "600 K": [0.012, 0.12, 1.2, 11], "900 K": [0.0099, 0.099, 0.98, 9.0]}, "conductivity_over_relaxation_time_by_axis_1e18_per_ohm_m_s": {"a": {"300 K": [0.0037, 0.036, 0.35, 2.1], "600 K": [0.0022, 0.021, 0.21, 1.5], "900 K": [0.0015, 0.015, 0.14, 1.1]}, "c": {"300 K": [0.033, 0.33, 3.3, 33], "600 K": [0.031, 0.31, 3.1, 30], "900 K": [0.027, 0.27, 2.7, 25]}}, "fermi_level_above_the_conduction_band_bottom_eV": {"300 K": [-0.14, -0.08, -0.02, 0.07], "600 K": [-0.33, -0.21, -0.09, 0.05], "900 K": [-0.55, -0.37, -0.19, 0.02]}, "conductivity_mass_in_electron_masses": {"300 K": [2.1, 2.1, 2.1, 2.3], "600 K": [2.4, 2.4, 2.4, 2.6], "900 K": [2.8, 2.8, 2.9, 3.1]}, "seebeck_mass_in_electron_masses": {"300 K": [4.5, 4.5, 4.5, 3.6], "600 K": [3.4, 3.4, 3.3, 2.8], "900 K": [2.8, 2.8, 2.8, 2.5]}, "highest_power_factor_over_relaxation_time_1e10_W_per_m_K2_s": {"300 K": 16, "600 K": 24, "900 K": 27}, "doping_at_that_power_factor_per_cm3": {"300 K": 4e+20, "600 K": 6e+20, "900 K": 8e+20}, "seebeck_coefficient_at_that_power_factor_microvolt_per_K": {"300 K": -174, "600 K": -187, "900 K": -189}, "gap_of_these_bands_eV": 5.38}, "ground_state": {"method": "r²SCAN", "program": "dft", "energy_above_hull_meV_per_atom": 0, "magnetic_order": "none"}, "notes_on_the_results": {"notes": ["The bands have a gap of 5.38 eV, against a gap of 5.38 eV without spin–orbit coupling.", "Within 0.3 eV of their bottom, the conduction bands have minima at Γ (one valley), at K (2 valleys, in one spin–orbit branch, 0.01 eV higher), at M (one valley, in one spin–orbit branch, 0.03 eV higher) and at Γ (one valley, 0.22 eV higher). Valleys with a barrier of under 15 meV between them count as one. Where the coupling parts the spins, a valley that is named for a point may lie beside it. Where two bands cross, the interpolation can make the crossing look like a valley.", "The sums count the calculated bands' states within 1.2 eV of the band edges, with BoltzTraP2's limit on the Fermi function's argument (fd._FD_XMAX) set to 60. For the second set, our script finds the mean squared velocity at each energy in bins of 0.005 meV, on up to eight randomly shifted k-meshes.", "BoltzTraP2 interpolated the bands from 171 k-points that symmetry leaves distinct, and misses further points near the edges by about 1 meV. The crystal's lattice planes lie up to 10.1 Å apart, so each k-point near a band edge was put on a line of 16 across the zone, at right angles to those planes. As a check, the sums were repeated with lines of half as many, and with a Fourier series that is smoother from one line to the next, each time with other random shifts. That changes the given tables of Seebeck coefficients and conductivities by 5% or less, with a coefficient's size taken as at least 86 μV/K and at most 500.", "The values without an axis are for grains of all orientations side by side. It can conduct under 5% as well in the plane of a and b as it does at best, so the coefficient there is of little use."]}, "run_times": {"this_property": ["r²SCAN+SOC single point with band energies, 2 runs (28 atoms, 48 k-points): 24 s (bands at 21 k-points) and 88 s (bands at 83 k-points) on 16 vCPUs (AMD EPYC).", "r²SCAN+SOC single point with band energies (28 atoms, 48 k-points, bands at 97 k-points): 4.6 min on 16 vCPUs (Intel Xeon).", "BoltzTraP2, band interpolation and Boltzmann transport, 3 runs (28 atoms, 40 bands): from 59 s (95 irreducible k-points) to 63 s (171 irreducible k-points) on 4 vCPUs (AMD EPYC), summing to 3.0 min.", "BoltzTraP2, band interpolation and search for valleys (28 atoms, 40 bands, 80 irreducible k-points): 2 s on 4 vCPUs (Intel Xeon).", "Together these used 1.9 vCPU-hours."]}}